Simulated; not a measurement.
{"formula": "Ti2InN", "space_group": "P6_3/mmc", "property": "core-level shift in X-ray photoemission", "of": {"line": "In 3d", "reference": "indium, in space group 139"}, "method": {"name": "r²SCAN without spin–orbit coupling, with a core electron lifted to the Fermi level on one atom in a supercell of 72 atoms, and the valence electrons relaxed (ΔSCF). Our own script subtracts the reference crystal's result", "program": "VASP 6.6.1", "known_error": "In our tests on 43 lines of metals it missed the measured shifts by 0.3 eV on average, and Pd's and Pt's in intermetallics were about 0.6 too high."}, "notes": ["A positive shift is a higher binding energy than the reference's. The initial-state part is from the level's depth in the ground state, and the screening part is positive where the hole is screened less well than in the reference. Satellites, vibrations and surfaces are left out.", "The level's depth is from the crystal's own cell, and the screening part from two runs of the supercell with the same settings, with the hole and without. There the hole's atom is a species of its own, and the others may have softer PAW files.", "The reference was calculated at its measured structure."], "structure": {"cell": {"a": 3.068, "c": 14.036}, "sites": [["Ti", "4f", "1/3", "2/3", 0.5797], ["In", "2c", "1/3", "2/3", 0.25], ["N", "2a", 0, 0, 0]], "relaxed_in": "r²SCAN", "starting_structure": "a calculated one from the Materials Project"}, "values": {"binding_energy_from_the_fermi_level_eV": 443.83, "binding_energy_shift_eV": -0.07, "initial_state_part_eV": -0.07, "screening_part_eV": 0.01, "counted_from": "the Fermi level", "reference_counted_from": "the Fermi level"}, "ground_state": {"method": "r²SCAN", "program": "our DFT code", "energy_above_hull_meV_per_atom": 0, "magnetic_order": "none"}, "run_times": {"this_property": ["VASP, r²SCAN ground state with its core levels, 2 runs: 42 s (1 atom, 20×20×20 k-mesh) and 2.4 min (8 atoms, 1,024 k-points) on 16 vCPUs.", "VASP, r²SCAN ΔSCF core-level binding energy from a ground state and a core-hole run, 2 runs: 4.8 min (27 atoms, 75 k-points) and 12 min (72 atoms, 48 k-points) on 16 vCPUs.", "Together these used 5.4 vCPU-hours.", "Its runs, timed or not, include those on its reference."]}}